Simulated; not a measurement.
{"step": "CNH* → CN* + H*", "face": "HfN(100)", "about": "Part of a network of reactions for the thermal atomic layer deposition of HfN on itself. The slab was cut from the crystal at rev-vdW-DF2's lattice (a = 4.529 Å), and is 6.9 Å thick, with its lowest 50% of atoms held and Hf and N outermost. In rev-vdW-DF2 it had the lowest surface energy of 6 endings with the film's own formula, of 6 low-index faces that aren't polar, each in its smallest cell. In rev-vdW-DF2's tests of this slab with Cl, CO and an adatom, a finer k-mesh than the energies' moved an energy of adsorption by up to 0.02 eV (1.1%), a wider cell (where the site was the same) by 0.01 eV (0.6%), and more held layers by 0.07 eV (3.0%), where the percentages are of those energies' mean size. Its low work function can bring the program's warning of density in the vacuum, but 7.5 Å more vacuum moved the energies of NH₃, NH₂ and Br by at most 0.001 eV (0.1% of their binding). Vibrations are taken on a rigid slab, so by the reduced mass the stretch of a bond to one of its N, other than H's, can be a quarter or more too low.", "method": "Plane-wave PAW DFT in our DFT code. rev-vdW-DF2 made the structures and vibrations, from starts that learned potentials proposed, and r²SCAN+rVV10, optB88-vdW and RPBE are single points on those structures. optB88-vdW is close kin to rev-vdW-DF2, so their agreement shows little, and RPBE has no dispersion, so it binds large fragments too weakly. A star marks what is adsorbed. Each fragment is alone in its cell on a clean face, where a film that grows is crowded and rough. Energies are electronic, with no zero-point energy unless they say so. The slab is Hf40N40, with its lowest 40 atoms held, in a cell of 1.03 nm² by 25 Å, with a dipole correction. Its k-mesh is 2×2 shifted for structures and 3×3 for energies, which are extrapolated from a Gaussian smearing of 0.2 eV. Each energy had a search for lower electronic states. rev-vdW-DF2's also tested for a magnet, and the other methods have spin only where it found one. Wavenumbers are with the slab held still, so by the reduced mass the stretch of a bond to one of its atoms is too low, by up to about half where that atom is much the lighter. Reactants and products are each at their lowest found, and apart, from runs that aren't among those timed here. Atoms count as bonded within 1.22 times the sum of their covalent radii plus 0.1 Å, and hollows of different stacking aren't told apart.", "search": "The learned potential PET-MAD began 18 scans and 40 guesses with the bonds half made, and refined the lowest, which it also tried at 24 other places. Another learned potential climbed from 32 copies of the lowest tops. DFT tried 3 of the lowest paths, and a lower one may exist. Moves between sites and conformers are taken to be faster than the step. One calculator jumped between all these structures, which is the likely cause of any warning on its trajectory's energy.", "known_errors": ["Against 15 barriers of small molecules on Ru, Rh, Ir and NiAl, derived from measurements (three are those of functionals that match molecular beams, one of them RPBE), the mean absolute error was 0.41 eV (46% of the mean size) in rev-vdW-DF2, 0.50 (55%) in r²SCAN+rVV10, 0.35 (39%) in optB88-vdW and 0.16 (18%) in RPBE. On average rev-vdW-DF2 put the 7 from the gas 0.56 eV (77%) too low, the 5 splittings on the surface 0.29 eV (31%) too low and the 3 recombinations 0.28 eV (22%) too high. In rev-vdW-DF2, 29 differences between them of over 0.2 eV (0.87 on average) were 58% off, and 86% had the right sign. So rev-vdW-DF2 missed our pass mark (0.2 eV and 25%, with differences under 50% off and 85% right in sign). RPBE met it. Trends between faces are barely tested. No measured case had a halogen, a precursor or a large ligand, or was on Mo or a silicide.", "A random 162 steps were searched again on PET-MAD alone, about three times as hard and from another seed. In rev-vdW-DF2 its top was over 0.1 eV lower (about 14% of a typical barrier) in 24, and that much higher in 11. Only 10 of the lower ones were converged saddles that lead to the products, and those were at most 0.5 eV lower.", "As a test of the program alone, VASP made r²SCAN+rVV10 single points on the same structures for 1099 steps of smaller fragments without spin. Its barriers differed from our DFT code's by a mean 0.004 eV (0.6% of their mean size), and by at most 0.03."], "outcome": "The top is a saddle that was converged on DFT's forces, with a negative curvature along its mode. DFT relaxations from its two sides gave the structures before and after it. Those could stop at 0.05 eV/Å, so either may be a shelf and no true minimum.", "top_above_the_reactants_eV": {"rev-vdW-DF2": 0.87, "r²SCAN+rVV10": 0.87, "optB88-vdW": 0.84, "RPBE": 0.78, "range": "0.09 eV, 11% of their mean size (0.03 eV without RPBE)"}, "reaction_energy_eV": {"rev-vdW-DF2": -0.84, "r²SCAN+rVV10": -1.02, "optB88-vdW": -0.99, "RPBE": -1.03, "range": "0.19 eV, 20% of their mean size (0.18 eV without RPBE)", "signs": "agree"}, "rates": {"about": "By transition-state theory, at kT/h over the highest in free energy of the top and the two sides, with no tunnelling, diffusion or count of equivalent paths. Where two fragments meet, a constant is per site, and is to be multiplied by both coverages. The adsorbate's atoms vibrate harmonically on a rigid slab, with imaginary modes and those under 50 cm⁻¹ raised to that, which understates the entropy of what is loosely bound.", "°C": [200, 300, 400], "forward": {"rev-vdW-DF2_zero_point_change_to_the_top_eV": -0.18, "rev-vdW-DF2_prefactor_over_the_top_at_300_°C_per_s": "1.7e+13", "log10_rate_constant_per_s": {"rev-vdW-DF2": [5.8, 7.2, 8.1], "r²SCAN+rVV10": [5.8, 7.1, 8.1], "optB88-vdW": [6.0, 7.4, 8.3], "RPBE": [6.7, 7.9, 8.8], "range": [0.9, 0.8, 0.7], "range_without_RPBE": [0.2, 0.3, 0.2]}}, "backward": {"rev-vdW-DF2_zero_point_change_to_the_top_eV": -0.02, "rev-vdW-DF2_prefactor_over_the_top_at_300_°C_per_s": "5.8e+12", "log10_rate_constant_per_s": {"rev-vdW-DF2": [-5.2, -2.0, 0.2], "r²SCAN+rVV10": [-7.1, -3.6, -1.2], "optB88-vdW": [-6.5, -3.1, -0.7], "RPBE": [-6.3, -2.9, -0.6], "range": [1.9, 1.6, 1.4], "range_without_RPBE": [1.9, 1.6, 1.4]}}}, "in_rev-vdW-DF2": {"apart": {"CNH*": "C to 2 Hf; N to 1 Hf", "CN*": "C to 2 Hf; N to 1 Hf", "H*": "H to 1 Hf"}, "along_the_path": {"before": {"eV_against_the_top_on_the_structures_mesh": -0.12, "parting_N2–H3_Å": 1.09, "bonded": "C to 2 Hf; N to 1 Hf; H to 1 Hf"}, "top": {"eV_against_the_top_on_the_structures_mesh": 0.0, "parting_N2–H3_Å": 1.35, "bonded": "C to 2 Hf; N to 1 Hf; H to 1 Hf"}, "after": {"eV_against_the_top_on_the_structures_mesh": -1.66, "parting_N2–H3_Å": 4.01, "bonded": "C to 2 Hf; N to 1 Hf; H to 1 Hf"}}, "at_the_top": {"bonds_to_the_slab_Å": {"C1–Hf(s)": [2.26, 2.43], "N2–Hf(s)": [2.58], "H3–Hf(s)": [1.99]}, "own_bonds_Å": {"C1–N2": 1.23, "N2–H3": 1.35}, "bader_charge_e": -1.0, "bader_charges_e": {"C1": 0.24, "N2": -1.16, "H3": -0.08}, "work_function_eV": {"clean": 2.87, "with_it": 3.57}, "d_band_centre_of_the_bonded_atoms_when_clean_eV": 1.44, "largest_move_of_a_slab_atom_Å": 0.29, "wavenumbers_cm-1": "1009i 115 202 329 355 509 531 1433 1744", "structure_Å": "C1 0.00 0.00 1.84; N2 0.91 0.31 2.60; H3 2.10 0.68 2.07; Hf(s) 1.64 0.54 0.13; Hf(s) -1.26 -0.42 0.02"}}, "run_times": ["a search for a fragment's poses with the learned potential PET-MAD (83 atoms): 134 s on 16 vCPUs (AMD EPYC).", "a search for a step's saddles with the learned potential PET-MAD (83 atoms): 514 s on 16 vCPUs (AMD EPYC).", "rev-vdW-DF2 search for a saddle and its ends in our DFT code, with the learned potential PET-MAD choosing the steps (83 atoms): 2,369 s on 16 vCPUs (Intel Xeon).", "rev-vdW-DF2 relaxation of a slab in our DFT code (80 atoms): 41 s on 16 vCPUs (AMD EPYC).", "rev-vdW-DF2 single point on a slab in our DFT code, with a search for lower electronic states, 3 runs (80 to 83 atoms): 50 to 641 s each on 16 vCPUs (AMD EPYC, Intel Xeon).", "r²SCAN+rVV10 single point on a slab in our DFT code, with a search for lower electronic states, 2 runs (80 to 83 atoms): 185 to 592 s each on 16 vCPUs (AMD EPYC, Intel Xeon).", "optB88-vdW single point on a slab in our DFT code, with a search for lower electronic states, 2 runs (80 to 83 atoms): 68 to 81 s each on 16 vCPUs (AMD EPYC).", "RPBE single point on a slab in our DFT code, with a search for lower electronic states, 2 runs (80 to 83 atoms): 56 to 60 s each on 16 vCPUs (AMD EPYC).", "searches for saddles and their ends with a learned potential, and not DFT (83 atoms): 20 s on one shared H100.", "rev-vdW-DF2 force constants of an adsorbate by finite differences in our DFT code (83 atoms): 789 s on 16 vCPUs (Intel Xeon)."]}